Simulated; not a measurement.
{"formula": "C17H14O3S2", "space_group": "P-1", "property": "refractive index and optical absorption", "method": {"name": "r²SCAN+rVV10 by independent particles, moved to HSE06's gap, without excitons, local fields, phonons or spin–orbit coupling", "program": "dft", "known_error": "In our tests on three crystals of molecules or rare-gas atoms the refractive index was 6 to 9% too high, partly because their relaxed cells are denser than the measured ones."}, "notes": ["Local fields, which are strong in a molecule or a molecular ion, would lower the index most along its bonds, and can halve the birefringence, though they hardly changed a carbonate's.", "The onsets rest on HSE06's gap, which is too narrow in such crystals, and leave out excitons, which lower a real edge and so take back much of that error, or reverse it. In our two tests, that gap lay 0.3 and 0.4 eV above the measured edge of absorption.", "Coordinates of k are in the reciprocal axes of the conventional cell.", "The remaining notes are on the crystal's structure and ground state.", "In a crystal of molecules, the gap in r²SCAN+rVV10 was typically 35 to 45% narrower than by G₀W₀ in our tests."], "values": {"refractive_index_at_long_wavelengths": 1.9, "electronic_permittivity": 3.61, "refractive_index_at_589_nm": 1.98, "refractive_index_at_589_nm_by_polarisation": {"at 37° from c": 1.71, "at 49° from b": 2.07, "at 39° from a": 2.13}, "birefringence_at_long_wavelengths": 0.331, "birefringence_at_589_nm": 0.416, "abbe_number": 14, "onset_of_direct_absorption_at_1_per_μm_eV": 3.77, "onset_above_band_gap_eV": 0.11, "onset_of_direct_absorption_at_10_per_μm_eV": 3.77, "direct_absorption_at_589_nm_per_μm": 0, "efficiency_of_an_ideal_solar_cell_0.5_μm_thick_by_direct_absorption_percent": 0.3}, "structure": {"cell": {"a": 5.454, "b": 11.68, "c": 12.248, "alpha": 113.89, "beta": 93.65, "gamma": 95.05}, "sites": [["C", "2i", 0.0084, 0.4264, 0.3394], ["C", "2i", 0.0355, 0.2876, 0.7005], ["C", "2i", 0.0502, 0.7034, 0.7222], ["C", "2i", 0.0768, 0.3847, 0.817], ["C", "2i", 0.1062, 0.2276, 0.1963], ["C", "2i", 0.1447, 0.9649, 0.8479], ["C", "2i", 0.1664, 0.7203, 0.388], ["C", "2i", 0.1884, 0.1917, 0.672], ["C", "2i", 0.2227, 0.4893, 0.323], ["C", "2i", 0.2632, 0.3852, 0.8991], ["C", "2i", 0.2552, 0.8028, 0.0747], ["C", "2i", 0.2868, 0.6261, 0.3949], ["C", "2i", 0.3197, 0.29, 0.178], ["C", "2i", 0.3781, 0.419, 0.2412], ["C", "2i", 0.3768, 0.191, 0.7532], ["C", "2i", 0.4166, 0.2892, 0.8677], ["C", "2i", 0.4779, 0.1668, 0.4301], ["H", "2i", 0.0403, 0.5405, 0.1558], ["H", "2i", 0.1139, 0.5203, 0.5976], ["H", "2i", 0.1213, 0.9563, 0.7555], ["H", "2i", 0.119, 0.7749, -0.0031], ["H", "2i", 0.1492, 0.0628, 0.9105], ["H", "2i", 0.1618, 0.1154, 0.583], ["H", "2i", 0.1609, 0.8166, 0.1544], ["H", "2i", 0.2172, 0.749, 0.7066], ["H", "2i", 0.2922, 0.4599, 0.9889], ["H", "2i", 0.3178, 0.9304, 0.8642], ["H", "2i", 0.3679, 0.891, 0.0892], ["H", "2i", 0.4377, 0.236, 0.1132], ["H", "2i", 0.4908, 0.1148, 0.7263], ["H", "2i", 0.4556, 0.5338, 0.774], ["O", "2i", 0.0622, 0.1019, 0.129], ["O", "2i", 0.3388, 0.0896, 0.3465], ["O", "2i", 0.4024, 0.7014, 0.0471], ["S", "2i", 0.2766, 0.8723, 0.4957], ["S", "2i", 0.465, 0.3315, 0.4934]], "relaxed_in": "r²SCAN+rVV10", "starting_structure": "a measured one from the Crystallography Open Database"}, "ground_state": {"method": "r²SCAN+rVV10", "program": "dft", "energy_above_hull_meV_per_atom": 215, "magnetic_order": "none"}, "notes_on_the_results": {"notes": ["Every transition is moved up by 0.73 eV, which makes the least direct gap 3.77 eV, as in HSE06. The band gap in HSE06 is 3.65 eV, and without phonons nothing is absorbed between the two.", "The transition across r²SCAN+rVV10's least direct gap, at a point near k = (0.23, −0.4, 0.58), is weak: its Kane energy 2|p|²/m is 0.24 eV, as a mean over polarisations. The first transition at that point whose mean Kane energy is 1 eV or more lies 0.11 eV higher. But absorption is strong just above that gap, so the transition across the least direct gap doesn't describe the edge.", "Some polarisation reaches 1 per μm at 3.77 eV, and at 4.03 eV all of them do, a spread of 0.27 eV. The first polarisation lies at 43° from a and the last at 34° from a, 67° apart.", "Up to 11 eV, the mean ε₂, smoothed by 0.1 eV, has peaks of 4.5 at 3.8 eV and 3.9 at 5.6 eV."]}, "run_times": {"this_property": ["HSE06 single point with band energies (72 atoms, 16 k-points, bands at 5 k-points): 73 s on 32 vCPUs (Intel Xeon).", "r²SCAN+rVV10 single point with independent-particle optics (72 atoms, 30 k-points, 284 bands, k·p interpolation between the k-points): 79 s on 16 vCPUs (Intel Xeon).", "r²SCAN+rVV10 single point with independent-particle optics (72 atoms, 30 k-points, 1 k-point for the optics, 100 empty bands): 66 s on 16 vCPUs (Intel Xeon).", "Together these used 78 vCPU-minutes."]}}